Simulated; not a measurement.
{"formula": "CaSc3Se4", "space_group": "P4/mmm", "property": "optical response and colour of a metal", "method": {"name": "r²SCAN", "program": "dft", "known_error": "In our tests on 21 metals, its reflectance near 633 nm missed the measured one by 4 percentage points in the median, but by 19 to 28 in copper, TiN and AuAl₂, and in an earlier test by 38 in VN."}, "notes": ["The spectrum is that of independent particles, without local fields or spin–orbit coupling. The free electrons' damping isn't calculated, but taken as 0.1 eV. The transitions between bands are smeared by 0.1 eV, and their lifetimes, which would smooth peaks and dips, are left out.", "A reflectance is a flat surface's at normal incidence, and the colour is that of its mirror reflection in daylight. They and ε are means over polarisations. The film is free-standing and has that mean ε, and the sunlight is AM1.5G. The sphere is far smaller than the wavelength, and a value for a range is a mean over photon energy. The dip is the lowest clear local minimum from 390 to 750 nm, and its place is only rough.", "The lowest plasmon is taken as the first energy at which ε₁ rises through zero with an ε₂ under 2, or under 5 if that zero is sharp. The strongest peak of energy loss can lie far higher."], "structure": {"cell": {"a": 3.94, "c": 11.151}, "sites": [["Ca", "1a", 0, 0, 0], ["Sc", "1b", 0, 0, 0.5], ["Sc", "2h", 0.5, 0.5, 0.261], ["Se", "1c", 0.5, 0.5, 0], ["Se", "1d", 0.5, 0.5, 0.5], ["Se", "2g", 0, 0, 0.2565]], "relaxed_in": "r²SCAN", "starting_structure": "a calculated one from the Open Quantum Materials Database"}, "values": {"unscreened_plasma_energy_of_free_electrons_eV": 4.31, "least_unscreened_plasma_energy_over_polarisations_eV": 2.44, "polarisation_of_plasmon_and_onset": "across c", "lowest_plasmon_eV": 2.09, "interband_onset_eV": null, "width_of_clear_window_above_plasmon_eV": 1.01, "reflectance_percent": {"450 nm": 10, "550 nm": 8, "633 nm": 44, "650 nm": 48}, "permittivity_at_633_nm": {"ε1": -1.6, "ε2": 1.7}, "dip_in_reflectance": {"wavelength_nm": 520, "reflectance_percent": 4}, "interband_ε2": {"0.5 eV": 11, "0.75 eV": 30, "1 eV": 10, "1.25 eV": 5.5, "1.5 eV": 2.7, "2 eV": 1.3, "3 eV": 0.91, "5 eV": 7.8}, "plasmonic_quality_−ε1/ε2_at_633_nm": 0.92, "colour_CIELAB": {"L*": 46, "a*": 43, "b*": 14, "C*": 45}, "sunlight_absorbed_by_an_opaque_piece_percent": 47, "daylight_through_a_10_nm_film_percent": 88, "width_of_hyperbolic_range_eV": 0.15, "absorption_of_a_small_sphere_in_water_um2_per_um3": {"400 to 700 nm": 19, "700 to 1350 nm": 25}, "mean_interband_ε2_from_800_to_2500_nm": 13}, "ground_state": {"method": "r²SCAN", "program": "dft", "energy_above_hull_meV_per_atom": 69, "magnetic_order": "none"}, "notes_on_the_results": {"notes": ["The free electrons' plasma energy is 4.31 eV (5.0 across c and 2.4 along c). The plasmon is given for light polarised across c, where the crystal conducts best. With the transitions between bands, the lowest plasmon lies at 2.09 eV, where that polarisation's ε₁ rises through zero and ε₂, with the free electrons' part, is 1.1. By axis, the lowest plasmons are: 2.09 eV across c and 2.24 eV (a zero at 0.32 eV is too damped) along c.", "Up to 8 eV, the mean ε₂ of the transitions between bands has local peaks of 33 at 0.7 eV, 8.0 at 5.3 eV and 7.6 at 7.1 eV. For light polarised across c, the ε₂ of the transitions between bands is already over 1 at 0.3 eV, the lowest energy that is looked at, so no onset is given. But it falls under 1 higher up. Counting only energies below 5 eV, it stays there longest from 2.00 eV, and that stretch ends at 3.09 eV. It stays under 1 from the plasmon up to 3.09 eV, which is a clear window of 1.01 eV.", "At 633 nm, by axis, ε is −0.95 + 1.4i across c and −2.9 + 2.4i along c. Depending on the polarisation, it reflects 38% across c and 57% along c, a contrast of 19 points.", "Between 0.5 and 5 eV, a small sphere of it in water absorbs with its most prominent peak at 1.70 eV, where its cross-section for each volume is 84 μm² per μm³ and ε is −3.2 + 1.7i for the polarisation that absorbs most. The sphere's plasmon needs ε₁ near −3.5 and a small ε₂.", "From 0.42 eV to 0.57 eV the crystal is hyperbolic: ε₁ is negative for one polarisation and positive for another, and in both larger in size than ε₂. The loss matters least at 0.48 eV, where ε is −102 + 25i across c and 41 + 26i along c. Its lower end is set by the positive ε₁, and just beyond it ε is 22 + 25i along c. Its upper end is set by the positive ε₁, and just beyond it ε is 58 + 62i along c."]}, "run_times": {"this_property": ["r²SCAN single point with independent-particle optics (8 atoms, 384 k-points, 192-point k-mesh for the optics, 127 bands, k·p interpolation between the k-points): 2.0 min on 4 vCPUs (Intel Xeon)."]}}